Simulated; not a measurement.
{"formula": "YWN3", "space_group": "C2/c", "property": "point defect", "of": {"defect": "Zr on Y's site", "site": ["Y", "4e", 0, 0.0893, 0.25]}, "method": {"name": "r²SCAN supercell at one k-point, searched from several starting structures in PBEsol, corrected for its size, and set against HSE06's band edges", "program": "VASP 6.6.1, with our DFT code for the band edges and the permittivity, and pydefect 0.10.1 for the correction", "known_error": "Twenty donors' levels were 0.15 eV from measured ones on average, but the seven deeper than 0.1 eV were 0.4 off and the worst 1.4; formation energies were 0.5 eV off for Schottky and Frenkel pairs, nearly all in halides, and a like calculation of neutral oxygen vacancies was 0.8 eV off."}, "notes": ["Charges from +1 to −1 were calculated, in a supercell of 60 atoms whose images lie 9.5 Å apart. There, at one mean-value k-point, away from Γ, VASP relaxed twelve defect structures with PBEsol, and then, with r²SCAN, the best at each charge that the defect held. A relaxation stops, often at its first step in the second functional, once it is predicted to gain under 4 meV more in the first or 8 meV in the second, and that gain is counted. One that runs out of steps may have up to 50 meV left. The size correction (after Kumagai and Oba) uses a static permittivity of 13.3 to 17.0 by axis. Of two sites it is on the one that is lowest at a charge of +1, by 0.64 eV in PBEsol. Its other charges were started only there, and on another site its levels may differ.", "Where Zr has a partly filled d or f shell, its levels are less sure, since r²SCAN misplaces such a shell.", "The remaining notes are on the crystal's structure and ground state.", "The gap in r²SCAN is typically 20 to 30% too narrow, by our tests."], "caution": "Some of these results are doubtful; see the notes after them.", "structure": {"cell": {"a": 10.997, "b": 9.484, "c": 6.237, "beta": 111.24}, "sites": [["Y", "4e", 0, 0.0893, 0.25], ["Y", "4e", 0, 0.7059, 0.25], ["W", "8f", 0.2091, 0.4093, 0.2321], ["N", "8f", 0.1112, 0.1097, 0.6535], ["N", "8f", 0.133, 0.2417, 0.154], ["N", "8f", 0.143, 0.5011, 0.4436]], "relaxed_in": "r²SCAN", "starting_structure": "a calculated one from the Materials Project"}, "values": {"host_band_gap_eV": 3.38, "stable_charges": [1, -1], "transition_levels": [{"charges": "+1/-1", "above_valence_band_eV": null, "below_conduction_band_eV": null}], "formation_energy_with_fermi_level_at_valence_band_top_eV": {"+1": -1.74, "-1": null}, "formation_energy_with_fermi_level_in_mid_gap_eV": -0.05, "growth_for_these_energies": {"favours_the_defect": "most", "chemical_potentials_from_elements_at_0_K_eV": {"Zr": -2.99, "Y": -2.95}, "in_equilibrium_with": ["N₂ gas at 1000 K and 1 bar", "elemental W", "solid YZr₄N₆ from Alexandria"]}}, "ground_state": {"method": "r²SCAN", "program": "our DFT code", "energy_above_hull_meV_per_atom": 14, "magnetic_order": "none"}, "notes_on_the_results": {"notes": ["Aligned by the mean electrostatic potential, HSE06's valence-band top lies 0.44 eV below r²SCAN's, and its conduction-band bottom 0.25 eV above r²SCAN's, whose gap is 2.69 eV with the supercell's settings. These values leave out spin–orbit coupling, which narrows the ground state's gap by 0.02 eV. Unless it is said below, a deep level stays put while those edges move, so its depth changes by that edge's shift.", "At a charge of +1, it has 6 N at 2.15 to 2.31 Å, where Y had 6 N at 2.28 to 2.44 Å. At a charge of −1, it has 6 N at 2.15 to 2.41 Å, where Y had 6 N at 2.28 to 2.44 Å.", "These numbers aren't settled, and are only for information. With the Fermi level at the valence-band top, the formation energy came out at 4.39 eV at a charge of −1. Counted from the valence-band top, the runs put the level (+1/−1) at 3.07 eV.", "N₂ is taken as no richer than at 1000 K and 1 bar, and all else is at 0 K. With the Fermi level less than 1.74 eV above the valence-band top its energy is below zero, so it would form until it had pushed the Fermi level back.", "The energy at a charge of −1 and the levels beside it aren't settled, since they turn on whether one of its orbitals shifts with a band edge from r²SCAN to HSE06. Each charge's spin was chosen at a k-point that splits degenerate levels, and in PBEsol unless another came close there, so a higher one may be the true one. Only the nearest neighbours are listed, so longer bonds may be left out. HSE06 often makes so wide a gap too narrow, by a few tenths of an eV or, in the widest, by over 2 eV, so levels may lie further from one edge or both than is given, and one just inside the true gap may be missed. The edges' error also passes into the formation energies of charged states, and of those with a shallow or localised carrier.", "The remaining notes are on the crystal's structure and ground state.", "The crystal lies 14 meV per atom above another structure of this formula, one from our own calculations in space group Pnma."]}, "run_times": {"this_property": ["Our DFT code, r²SCAN single point (20 atoms, 36 k-points): 11 s on 4 vCPUs (Intel Xeon 6975P-C).", "Our DFT code, HSE06 single point with band energies (20 atoms, 36 k-points, bands at 7 k-points): 3.3 min on 16 vCPUs (AMD EPYC).", "Our DFT code, r²SCAN single point with band energies (20 atoms, 75 k-points, bands at 4 k-points): 19 s on 4 vCPUs (Intel Xeon Platinum 8488C).", "Our DFT code, r²SCAN DFPT Γ-point phonons, permittivity and Born charges with their ground state (20 atoms, 48 k-points, further k-points of its own for the field's response): 5 s on one H100 GPU.", "pydefect, finite-size charge corrections, 12 runs: 2 to 4 s each on 4 vCPUs, summing to 29 s.", "Its runs, timed or not, include those on the perfect crystal, and any on an element, but not those behind its hull of competing phases."]}}